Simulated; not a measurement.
{"material": "amorphous Sn₀.₈Hf₀.₂O₂ on GaN", "family": "amorphous insulators on GaN and silicon carbide", "design": {"channel": "GaN", "host": "Sn", "guest": "Hf", "share": 0.2, "nitrogen": 0}, "what": "one cell of amorphous Sn₀.₈Hf₀.₂O₂", "formula": "Hf7Sn28O70", "method": "Quenched from the melt with the learned potential PET-MAD, which also gave the vibrations, and relaxed with its cell in r²SCAN (our DFT code). The gap with vibrations is from one snapshot, so its difference from the gap at rest is noisy. A gap is at Γ. It passes over one filled level for every 20 anions, and up to as many empty ones that are spread over fewer than ten atoms. The optical permittivity is from r²SCAN in VASP.", "check_against_measurements": {"summary": "Barriers for holes were compared with 18 photoemission values from three groups, mostly of simple oxides on GaN. A change of insulator within one group's values was 0.63 eV off, against 1.03 eV for predicting no change, but among the metal oxides alone it was hardly better than predicting no change. Barriers for electrons failed the same check (1.6 eV off, no better than no change), and oxynitrides, the interface's own dipole and the other properties are unchecked.", "properties": {"barrier for holes": {"bar": "missed, with an error in a change of 0.63 eV, where 0.5 was allowed and predicting no change gives 1.03", "least_change_taken_as_resolved": "0.65 eV"}}, "failed": {"barrier for electrons": "an error in a change of 1.63 eV, against a bar of 0.50 and 1.60 for predicting no change"}}, "known_limit": "Against 12 measured cases on GaN and SiC, ten of this method's conduction edges were within about 0.8 eV, as often high as low. MgO's was about 3 eV too low, and that of an oxide of Al and Ti 1.5 eV too high. So a change in the barrier for electrons between insulators was no better than predicting none.", "caveats": ["By our own rule, a cell is partly crystallised if its cations' strongest Bragg peak is over half a perfect crystal's. Glassy ones have 0.15 to 0.4 of it, and some lie between.", "The hybrid's gaps of these glasses can miss those of real films by about 2 eV either way. Silica's is 9.9 eV against a measured 8.9 (Afanas'ev and Stesmans, 2000), and MgO's barriers on GaN are 2.3 eV for holes and 0.1 for electrons, against a measured 1.2 and 2.8 (Supardan and colleagues, 2019)."], "quench_ps": 13.8, "partly_crystallised": false, "density_g_cm3": 6.663, "optical_permittivity_zz": 4.004, "gap_ev": {"r2scan": 1.977, "hse06": 3.008, "dielectric_dependent_pbe0": 3.745, "dielectric_dependent_pbe0_with_vibrations": 3.525}, "cations": {"Hf": {"anions_around": 6.571, "median_bond_angstrom": 2.121}, "Sn": {"anions_around": 5.679, "median_bond_angstrom": 2.064}}, "largest_force_left_ev_angstrom": 0.022, "structure_from_learned_potential": {"lattice_angstrom": [[11.27, 0.0, 0.0], [0.0, 11.27, 0.0], [0.0, 0.0, 11.27]], "sites_fractional": [["Hf", 0.9791, 0.8228, 0.9482], ["O", 0.3121, 0.3461, 0.8459], ["O", 0.0073, 0.0873, 0.6442], ["Sn", 0.0464, 0.7602, 0.6208], ["O", 0.7416, 0.711, 0.5417], ["O", 0.1854, 0.8712, 0.6601], ["O", 0.7671, 0.1253, 0.754], ["O", 0.3459, 0.0552, 0.9282], ["O", 0.196, 0.1607, 0.7732], ["O", 0.9431, 0.5931, 0.6361], ["O", 0.26, 0.5394, 0.4136], ["O", 0.5672, 0.5284, 0.9096], ["O", 0.8216, 0.5127, 0.0862], ["O", 0.0049, 0.3445, 0.0484], ["Sn", 0.8989, 0.0268, 0.1966], ["Hf", 0.1258, 0.295, 0.8779], ["Sn", 0.7451, 0.5934, 0.9393], ["O", 0.9333, 0.9267, 0.336], ["Hf", 0.4993, 0.9506, 0.8926], ["Sn", 0.7512, 0.834, 0.7191], ["O", 0.619, 0.6696, 0.0736], ["Sn", 0.4524, 0.4575, 0.7811], ["Sn", 0.4698, 0.1972, 0.3531], ["O", 0.378, 0.4282, 0.6195], ["O", 0.4648, 0.8348, 0.0236], ["O", 0.5918, 0.0881, 0.9816], ["O", 0.9649, 0.274, 0.7831], ["Sn", 0.827, 0.3288, 0.0959], ["O", 0.5192, 0.9726, 0.2084], ["O", 0.6749, 0.5305, 0.4606], ["O", 0.8306, 0.3666, 0.5609], ["O", 0.8859, 0.9198, 0.825], ["Sn", 0.1808, 0.0423, 0.0314], ["Sn", 0.9308, 0.0932, 0.8011], ["O", 0.8127, 0.15, 0.0841], ["Sn", 0.6077, 0.8184, 0.171], ["O", 0.9529, 0.2035, 0.4454], ["O", 0.1622, 0.9944, 0.4565], ["O", 0.4228, 0.873, 0.7377], ["Sn", 0.6582, 0.2022, 0.8607], ["Hf", 0.7672, 0.5413, 0.6158], ["O", 0.4634, 0.7619, 0.2884], ["Hf", 0.527, 0.4333, 0.5038], ["Sn", 0.3365, 0.7423, 0.6517], ["Sn", 0.7877, 0.2613, 0.4027], ["Sn", 0.9942, 0.2944, 0.6004], ["O", 0.8405, 0.7334, 0.9864], ["Sn", 0.0898, 0.5786, 0.3668], ["O", 0.064, 0.4421, 0.4826], ["O", 0.1631, 0.2256, 0.5438], ["Sn", 0.3792, 0.9379, 0.328], ["Sn", 0.2129, 0.7745, 0.1085], ["Sn", 0.646, 0.094, 0.155], ["Sn", 0.3525, 0.58, 0.2596], ["O", 0.6987, 0.7789, 0.3266], ["O", 0.0018, 0.7141, 0.4398], ["O", 0.6526, 0.9083, 0.5889], ["O", 0.3921, 0.3334, 0.4261], ["O", 0.7387, 0.9372, 0.1346], ["O", 0.1763, 0.3019, 0.3337], ["O", 0.7604, 0.1087, 0.3058], ["O", 0.2579, 0.9307, 0.1805], ["O", 0.6058, 0.4624, 0.6679], ["O", 0.2123, 0.2221, 0.0389], ["O", 0.0522, 0.1322, 0.2107], ["O", 0.2072, 0.6949, 0.2701], ["O", 0.3913, 0.861, 0.4986], ["O", 0.1793, 0.8734, 0.962], ["Sn", 0.1193, 0.1396, 0.3737], ["O", 0.5191, 0.2911, 0.8029], ["O", 0.3819, 0.6292, 0.8093], ["O", 0.6137, 0.2806, 0.4519], ["O", 0.0602, 0.4947, 0.2114], ["O", 0.3062, 0.4335, 0.1742], ["O", 0.9096, 0.5224, 0.877], ["O", 0.045, 0.1191, 0.933], ["O", 0.3171, 0.1088, 0.3153], ["O", 0.3559, 0.0993, 0.627], ["O", 0.5324, 0.0778, 0.7605], ["O", 0.0416, 0.7267, 0.802], ["O", 0.4982, 0.5443, 0.351], ["O", 0.737, 0.6542, 0.764], ["O", 0.8203, 0.3613, 0.2665], ["Sn", 0.237, 0.3872, 0.5091], ["Sn", 0.8425, 0.8176, 0.4313], ["O", 0.8993, 0.8605, 0.6005], ["O", 0.3392, 0.6473, 0.0845], ["O", 0.7237, 0.336, 0.9532], ["O", 0.0625, 0.6936, 0.0583], ["Sn", 0.3726, 0.1805, 0.7972], ["O", 0.1221, 0.3967, 0.6974], ["Sn", 0.9968, 0.5316, 0.0398], ["Sn", 0.4937, 0.9834, 0.6013], ["Sn", 0.0578, 0.5488, 0.7681], ["Hf", 0.1636, 0.3393, 0.168], ["O", 0.4719, 0.6533, 0.5718], ["O", 0.5518, 0.2326, 0.2043], ["O", 0.6403, 0.8568, 0.8525], ["O", 0.5113, 0.0436, 0.4313], ["Hf", 0.5777, 0.6884, 0.4364], ["O", 0.1321, 0.484, 0.9214], ["O", 0.0041, 0.9419, 0.0818], ["Sn", 0.4697, 0.6673, 0.9657], ["Sn", 0.1813, 0.0496, 0.6255], ["O", 0.1866, 0.6409, 0.634]]}, "structure_after_r2scan": {"lattice_angstrom": [[11.006, -0.139, 0.218], [-0.139, 11.641, -0.342], [0.218, -0.342, 11.09]], "sites_fractional": [["Hf", 0.0149, 0.8146, 0.9476], ["O", 0.3016, 0.3591, 0.8508], ["O", 0.9864, 0.0923, 0.6441], ["Sn", 0.0512, 0.7717, 0.6303], ["O", 0.7595, 0.6937, 0.5171], ["O", 0.1308, 0.9131, 0.7045], ["O", 0.7546, 0.0739, 0.7789], ["O", 0.3235, 0.0743, 0.9329], ["O", 0.1779, 0.1777, 0.775], ["O", 0.9467, 0.6176, 0.6312], ["O", 0.2969, 0.5283, 0.3961], ["O", 0.5639, 0.5303, 0.9121], ["O", 0.816, 0.4989, 0.0692], ["O", 0.001, 0.3516, 0.0631], ["Sn", 0.8927, 0.0289, 0.2052], ["Hf", 0.102, 0.3011, 0.8935], ["Sn", 0.7466, 0.5814, 0.9263], ["O", 0.9278, 0.9474, 0.3508], ["Hf", 0.4515, 0.9522, 0.8957], ["Sn", 0.7387, 0.8465, 0.7373], ["O", 0.6459, 0.701, 0.0401], ["Sn", 0.4478, 0.4557, 0.7851], ["Sn", 0.4733, 0.2004, 0.3624], ["O", 0.3593, 0.4579, 0.6245], ["O", 0.4275, 0.8397, 0.0255], ["O", 0.5713, 0.0705, 0.9879], ["O", 0.9414, 0.2547, 0.8077], ["Sn", 0.8197, 0.321, 0.0926], ["O", 0.5175, 0.9538, 0.2273], ["O", 0.696, 0.4988, 0.4588], ["O", 0.8331, 0.3609, 0.5716], ["O", 0.8866, 0.8984, 0.8486], ["Sn", 0.1613, 0.0523, 0.0503], ["Sn", 0.9262, 0.0713, 0.8163], ["O", 0.8112, 0.1447, 0.0849], ["Sn", 0.6236, 0.817, 0.1804], ["O", 0.9526, 0.2047, 0.4415], ["O", 0.1787, 0.0029, 0.452], ["O", 0.3998, 0.871, 0.7282], ["Sn", 0.6403, 0.1808, 0.8644], ["Hf", 0.7707, 0.5441, 0.6221], ["O", 0.5113, 0.7102, 0.2681], ["Hf", 0.5167, 0.4429, 0.5], ["Sn", 0.3725, 0.7246, 0.6251], ["Sn", 0.7879, 0.2725, 0.4053], ["Sn", 0.9761, 0.2702, 0.6211], ["O", 0.8995, 0.6761, 0.9721], ["Sn", 0.1381, 0.6135, 0.3869], ["O", 0.0781, 0.484, 0.4866], ["O", 0.1574, 0.2298, 0.5463], ["Sn", 0.3518, 0.9569, 0.3475], ["Sn", 0.2576, 0.7777, 0.1059], ["Sn", 0.6392, 0.0834, 0.1554], ["Sn", 0.3885, 0.5711, 0.2358], ["O", 0.7393, 0.7655, 0.3055], ["O", 0.0237, 0.7426, 0.4395], ["O", 0.6455, 0.8985, 0.5981], ["O", 0.3859, 0.3224, 0.4508], ["O", 0.7419, 0.9382, 0.1305], ["O", 0.1704, 0.3106, 0.3357], ["O", 0.7527, 0.115, 0.3095], ["O", 0.2492, 0.9288, 0.2007], ["O", 0.5954, 0.4711, 0.6664], ["O", 0.1984, 0.2361, 0.0416], ["O", 0.0614, 0.119, 0.2097], ["O", 0.2562, 0.7007, 0.2713], ["O", 0.3901, 0.861, 0.4915], ["O", 0.1937, 0.884, 0.9711], ["Sn", 0.1281, 0.1481, 0.3744], ["O", 0.515, 0.2851, 0.7978], ["O", 0.4036, 0.6381, 0.7848], ["O", 0.6099, 0.2839, 0.4582], ["O", 0.0726, 0.5204, 0.2251], ["O", 0.3166, 0.4334, 0.1528], ["O", 0.842, 0.4884, 0.7958], ["O", 0.0365, 0.1179, 0.945], ["O", 0.3147, 0.1235, 0.3091], ["O", 0.3482, 0.0963, 0.6394], ["O", 0.5196, 0.0684, 0.7694], ["O", 0.08, 0.7092, 0.7986], ["O", 0.5291, 0.5027, 0.3214], ["O", 0.7291, 0.674, 0.7651], ["O", 0.8235, 0.3614, 0.2654], ["Sn", 0.2263, 0.3964, 0.5067], ["Sn", 0.8583, 0.8217, 0.4384], ["O", 0.8911, 0.8611, 0.6157], ["O", 0.3661, 0.6375, 0.0603], ["O", 0.7035, 0.3122, 0.9613], ["O", 0.0923, 0.7081, 0.0724], ["Sn", 0.3562, 0.1923, 0.8045], ["O", 0.0918, 0.3943, 0.7016], ["Sn", 0.9938, 0.5579, 0.0722], ["Sn", 0.488, 0.9801, 0.6029], ["Sn", 0.0194, 0.5428, 0.7677], ["Hf", 0.162, 0.3594, 0.1739], ["O", 0.5012, 0.6413, 0.5281], ["O", 0.5486, 0.2217, 0.2035], ["O", 0.5962, 0.8424, 0.8599], ["O", 0.4939, 0.0536, 0.4422], ["Hf", 0.6288, 0.6448, 0.3942], ["O", 0.083, 0.4904, 0.9218], ["O", 0.9959, 0.9404, 0.0806], ["Sn", 0.496, 0.6938, 0.9352], ["Sn", 0.1691, 0.0589, 0.6293], ["O", 0.207, 0.6892, 0.5703]]}, "run_times": ["r²SCAN and HSE06 on the channel's crystal in our DFT code (4 atoms): 11 s on 16 vCPUs (Intel Xeon).", "melt, quench and vibrations of the glass with PET-MAD, 6 runs (105 atoms): 2,421 to 2,535 s each on 4 vCPUs (AMD EPYC).", "r²SCAN relaxation of the glass in our DFT code, 6 runs (105 atoms): 154 to 639 s each on 16 vCPUs (AMD EPYC, Intel Xeon).", "levels of the glass in our DFT code, once with HSE06 and twice with dielectric-dependent PBE0, 6 runs (105 atoms): 308 to 719 s each on 16 vCPUs (AMD EPYC, Intel Xeon).", "melt and quench of the insulator on the channel with PET-MAD, 10 runs (297 atoms): 724 to 1,535 s each on 16 vCPUs (AMD EPYC, Intel Xeon).", "r²SCAN relaxation of the stack in our DFT code, 10 runs (387 atoms): 436 to 2,059 s each on 16 vCPUs (AMD EPYC, Intel Xeon)."]}